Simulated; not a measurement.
{"formula": "Rb2SnTe3O12", "space_group": "R-3m", "property": "relaxed structure and formation energy", "method": {"name": "r²SCAN", "program": "our DFT code", "known_error": "On oxides and halides in our tests, it missed measured formation enthalpies by 0.07 eV per atom and volumes by 1% on average. Its competing phases and elements may have used any of our builds. Put on one zero, their energies agreed within 0.13 meV per atom in nine of ten, but about one magnetic run in fifty ended in another state."}, "notes": ["A learned potential took the relaxation's first steps, and DFT finished it. No distortion of lower symmetry was looked for, except any that an order of spins or orbitals brings, so the crystal may be unstable against one.", "The values with spin–orbit coupling rest on a further run, with no atom moved. All the others leave it out. In our tests on six compounds, our DFT code and VASP differed by 0.01 eV per atom on average in the coupling's effect on the formation energy.", "The hull is built from a list of measured and predicted phases of these elements, in the same method. Most of those were relaxed by a learned potential and then loosely by DFT, which in a few left the potential's cell as it was.", "A label such as O1 counts that element's sites, in the structure's order.", "The formation energy is relative to bcc Rb, grey Sn, trigonal Te and O₂ molecules.", "Our list of phases has no other structure of this formula, so none was compared.", "The gap of an oxide of Zn, Cd, In or tetravalent Sn in r²SCAN is often half the real one."], "structure": {"cell": {"a": 7.232, "c": 17.615}, "sites": [["Rb", "6c", 0, 0, 0.3741], ["Sn", "3a", 0, 0, 0], ["Te", "9d", 0.5, 0, 0.5], ["O", "18h", 0.1312, 0.8688, 0.1877], ["O", "18h", 0.1378, 0.8622, 0.9378]], "relaxed_in": "r²SCAN", "before_relaxation": {"source": "a guess, made by putting other elements into another crystal's structure, and relaxing or resizing it with learned potentials", "space_group": "R-3m", "cell": {"a": 7.269, "c": 17.671}, "sites": [["Rb", "6c", 0, 0, 0.3729], ["Sn", "3a", 0, 0, 0], ["Te", "9d", 0.5, 0, 0.5], ["O", "18h", 0.1314, 0.8686, 0.1886], ["O", "18h", 0.1368, 0.8632, 0.938]]}}, "values": {"formation_energy_eV_per_atom": -1.445, "energy_above_hull_meV_per_atom": 0, "cohesive_energy_eV_per_atom": 3.98, "band_gap_eV": 1.75, "gap_is_direct": false, "least_direct_gap_eV": 1.99, "density_g_per_cm3": 5.4, "volume_Å3_per_atom": 14.77, "magnetic_order": "none", "formation_energy_with_spin_orbit_eV_per_atom": -1.431, "band_gap_with_spin_orbit_eV": 1.76, "least_direct_gap_with_spin_orbit_eV": 2.0, "dimensions_of_bonding": 3, "is_polar": false, "nearest_neighbours_Å": {"Te–O": 1.88, "Sn–O": 2.04, "Rb–O": 3.05}, "neighbours": {"Rb": "6 O (3 at 3.05 and 3 at 3.13 Å) [RbO₆ octahedron; 12 more O at 3.62 to 3.67 Å]", "Sn": "6 O at 2.04 Å [SnO₆ octahedron, angles 86 to 94°]", "Te": "6 O (2 at 1.88 and 4 at 1.94 Å) [TeO₆ octahedron, angles 86 to 94°]", "O1": "2 Te at 1.94 Å (137° apart) and 1 Rb at 3.13 Å", "O2": "1 Te at 1.88 Å, 1 Sn at 2.04 Å (Te–O–Sn 134°) and 1 Rb at 3.05 Å"}, "lowest_mixture_of_other_formulas": [{"formula": "RbTe2O6", "space_group": "C2/m", "share_of_atoms": 0.5, "formation_energy_eV_per_atom": -1.272, "structure_is_by_analogy": true}, {"formula": "Rb2Te2O7", "space_group": "Pbam", "share_of_atoms": 0.306, "formation_energy_eV_per_atom": -1.35, "structure_is_by_analogy": true}, {"formula": "SnO2", "space_group": "P4_2/mnm", "share_of_atoms": 0.167, "formation_energy_eV_per_atom": -1.869, "structure_is_from": "the Materials Project"}, {"formula": "O2", "space_group": "C2/m", "share_of_atoms": 0.028, "formation_energy_eV_per_atom": -0.028, "structure_is_from": "the Materials Project"}], "energy_above_that_mixture_meV_per_atom": -84}, "notes_on_the_results": {"notes": ["Through its 6 O, Sn shares corners with 6 Te. Through its 6 O, Te shares corners with 2 Sn and 4 Te (Te–O–Te 137°). That count leaves out Rb.", "The relaxed crystal is itself among the listed phases, one built by analogy with a form of Rb₂TiTe₃O₁₂.", "No moments survive from a start with parallel spins.", "The band gap is indirect, from a point near k = (0.28, 0, 1.28) to Γ. The least direct gap lies at Γ. Here k is in the reciprocal axes of the conventional cell."]}, "run_times": {"relaxation_and_ground_state": ["The learned potential PET-MAD, first guess at the structure, which DFT may not use (18 atoms): 15 s on 4 vCPUs (Intel Xeon).", "Our DFT code, r²SCAN single point, 3 runs (18 atoms): from 9 s (3×3×3 k-mesh) to 19 s (50 k-points, spin-polarised) on 4 vCPUs (Intel Xeon), summing to 46 s.", "Our DFT code, r²SCAN relaxation (18 atoms, 50 k-points, 6 steps): 22 s on 4 vCPUs (Intel Xeon).", "Our DFT code, r²SCAN single point with band energies, 2 runs (18 atoms, 50 k-points): 16 s (bands at 14 k-points) and 20 s (bands at 33 k-points) on 4 vCPUs (Intel Xeon).", "Our DFT code, r²SCAN+SOC single point with band energies (18 atoms, 3×3×3 k-mesh, bands at 11 k-points): 13 s on 16 vCPUs (Intel Xeon).", "Together these used 11 vCPU-minutes."]}}